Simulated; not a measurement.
{"formula": "TiO2", "space_group": "I4_1/amd", "property": "point defect", "of": {"defect": "Pb on Ti's site"}, "method": {"name": "HSE06 supercell at one k-point, with the atoms relaxed from where r²SCAN left them after a search in PBEsol, and corrected for its size, with r²SCAN's changes of energy in a larger supercell of 144 atoms", "program": "VASP 6.6.1, with our DFT code for the band gap and the permittivities, and pydefect 0.10.1 for the correction", "known_error": "This sort of defect wasn't checked systematically, but donors' levels deeper than 0.1 eV were 0.3 eV from measured ones on average, and anion vacancies' 0.5 eV; those tests had no larger supercell and no relaxation in the hybrid. This method failed a later check on impurities of many sorts, though it would have passed without the cases in Ge. It missed 11 of 52 measured levels, and we allowed at most a fifth. With each missed one put at a band edge, it was off by 17% of the gap on average, and a guess of mid-gap by 24%. That leaves out 54 more, which it hadn't settled or hadn't been run for. Of the 33 in hosts other than Ge it missed 2, and was off by 9%, against that guess's 24%."}, "notes": ["Charges from +4 to −2 were calculated, in a supercell of 72 atoms whose images lie 9.6 Å apart. There, at one mean-value k-point, away from Γ, VASP relaxed 31 defect structures with PBEsol, and then, with r²SCAN, the best at each charge that the defect held. A relaxation stops, often at its first step in the second functional, once it is predicted to gain under 4 meV more in the first or 8 meV in the second, and that gain is counted. One that runs out of steps may have up to 50 meV left. The size correction (after Kumagai and Oba) uses a static permittivity of 27 to 57 by axis.", "An electron that might trap itself beside it wasn't sought. This Pb has no valence electron left to give once the defect's charge is 0, so at +4 the further holes are on the host's atoms. Only the nearest neighbours are listed, so longer bonds may be left out.", "In such a compound of Ti, HSE06's gap may be too wide as well as too narrow, and the levels' depths err with it.", "The remaining notes are on the crystal's structure and ground state.", "The gap in r²SCAN is typically 20 to 30% too narrow, by our tests."], "caution": "Some of these results are doubtful; see the notes after them.", "structure": {"origin_choice": 2, "cell": {"a": 3.778, "c": 9.583}, "sites": [["Ti", "4a", 0, 0.75, 0.125], ["O", "8e", 0, 0.25, 0.0823]], "relaxed_in": "r²SCAN", "starting_structure": "a measured one from the Crystallography Open Database"}, "values": {"host_band_gap_eV": 3.67, "stable_charges": null, "transition_levels": [{"charges": "+4/+3", "above_valence_band_eV": null, "below_conduction_band_eV": null}, {"charges": "+3/0", "above_valence_band_eV": null, "below_conduction_band_eV": null}, {"charges": "0/-2", "above_valence_band_eV": null, "below_conduction_band_eV": null}]}, "ground_state": {"method": "r²SCAN", "program": "our DFT code", "energy_above_hull_meV_per_atom": 0, "magnetic_order": "none"}, "notes_on_the_results": {"notes": ["VASP then relaxed the perfect cell and eight of the defect's structures in HSE06, on the same lattice. The perfect cell's atoms moved by up to 0.01 Å, which gained 0.03 eV, and the defect's structures were given the same moves beforehand. The valence-band top is the perfect cell's highest level, moved by r²SCAN's step from its k-point to the true top. The gap of 3.67 eV is HSE06's by our DFT code on r²SCAN's structure, plus the 0.03 eV by which relaxing widened it at the cell's k-point.", "The study in r²SCAN has these doubts. At a charge of +4, but for the move of the valence-band top to HSE06's, holes are bound hardly more deeply than in the perfect crystal, if at all, and may lie on the host. So that charge isn't counted. At a charge of +3, but for the move of the valence-band top to HSE06's, holes are bound hardly more deeply than in the perfect crystal, if at all, and may lie on the host. So that charge isn't counted. At a charge of +1, but for the move of the valence-band top to HSE06's, holes are bound hardly more deeply than in the perfect crystal, if at all, and may lie on the host. So that charge isn't counted. At a charge of −2, but for the move of the conduction-band bottom to HSE06's, electrons are bound hardly more deeply than in the perfect crystal, if at all, and may lie on the host. So that charge isn't counted. The closed shell at a charge of +2 came out unstable beside a stable open one, from whose structure it wasn't started. So a lower form or spin of it may have been missed, and its energy and levels aren't settled. Whether a charge more positive than 0 is stable isn't known, since that turns on an energy that this method can't give. Whether a charge more negative than 0 is stable isn't known, since that turns on an energy that this method can't give. The hybrid started only from its structures, so a level beside a charge of +4, +3, +2, +1 and −2 isn't settled here either.", "With r²SCAN, VASP also relaxed the states that are stable or nearly so in a larger supercell, of 144 atoms whose images lie 12.2 Å apart, and corrected them likewise. That changed their energies by +0.20 eV at +4, +0.02 eV at +3, +0.11 eV at +2, −0.03 eV at +1, −0.03 eV at 0, −0.01 eV at −1 and +0.05 eV at −2. HSE06 wasn't run in that cell, and its energies at those charges are given the same changes. A still larger cell might move a level by up to as much again, either way.", "As the Fermi level rises through the gap, the defect's charge seems to go from +4 to +3, then 0, then −2. (+4/+3) isn't settled, and came out 0.49 eV above the valence-band top and 3.17 eV below the conduction-band bottom. (+3/0) isn't settled, and came out 0.89 eV above the valence-band top and 2.77 eV below the conduction-band bottom. It takes more than one electron at once (negative U), and there the charge +2 lies 1.01 eV higher and +1 lies 0.11 eV higher. (0/−2) isn't settled, and came out 3.44 eV above the valence-band top and 0.23 eV below the conduction-band bottom. It takes more than one electron at once (negative U), and there the charge −1 lies 0.24 eV higher.", "Counting from the valence-band top, the study from r²SCAN's energies, in HSE06's gap of 3.64 eV on r²SCAN's structure, has (+4/+3) at 0.31 eV; (+3/+1) at 0.70 eV; (+1/0) at 0.72 eV; (0/−2) at 3.31 eV. Not all of that study's levels are settled.", "At a charge of 0, it has 6 O at 2.07 to 2.14 Å, where Ti had 6 O at 1.93 to 1.98 Å. At a charge of −2, it has 6 O at 2.22 to 2.39 Å, where Ti had 6 O at 1.93 to 1.98 Å. At a charge of +3, with one unpaired electron and 88% of the atoms' spin on two O, it has 5 O at 2.03 to 2.08 Å, where Ti had 6 O at 1.93 to 1.98 Å (of which 1 O is now 2.83 Å away), and one O atom has moved 1.4 Å off its site, and two O have formed a bond of 1.31 Å. At a charge of +4, it has 5 O at 2.02 to 2.28 Å, where Ti had 6 O at 1.93 to 1.98 Å (of which 1 O is now 2.64 Å away), and one O atom has moved 1.4 Å off its site, and two O have formed a bond of 1.41 Å.", "The defect's own relaxation in HSE06 gained 0.13 eV at +4, 0.16 eV at +3, 0.07 eV at +2, 0.04 eV at +1, 0.02 eV at 0, 0.02 eV at −1 and 0.04 eV at −2.", "The following capture's numbers are only for information, and aren't settled, since one of its two states isn't counted as stable. At a charge of +1 the defect can capture an electron from the conduction-band bottom, which frees 2.89 eV. The atoms then move, by 2.5 amu^½ Å in mass-weighted distance, and give 1.29 eV to phonons, so the emission peaks at 1.60 eV. Of that relaxation, 0.28 eV is the correction for the cell's size, mostly for the ions' polarisation beyond it. The motion and its forces are only those within the cell. By the forces that set off that motion, the phonons' mean energy is 59 meV, and so the Huang–Rhys factor is 22. That makes the band 0.65 eV wide at half its height in the cold, and 0.72 eV at 300 K. The two states' parabolas cross 0.50 eV up, which is the classical barrier to capture without light. Any error in HSE06's gap passes into these energies. This capture is at the level (+1/0), 0.78 eV above the valence-band top and 2.89 eV below the conduction-band bottom. That isn't among the levels above, since the state at a charge of +1 misses being stable by 0.11 eV where it comes nearest. In that state, with one unpaired electron and 76% of the atoms' spin on one O, it has 6 O at 2.07 to 2.29 Å, where Ti had 6 O at 1.93 to 1.98 Å.", "Spin–orbit coupling is left out, and could move a level in the 6p shell of Pb by half an eV or more, though hardly one in its 6s shell. That near the conduction-band bottom, and at so high a charge, (0/−2) may not lie in the gap at all, given the error of the correction for the cell's size.", "No functional gave this defect settled charges or levels, so there are none to compare."]}, "run_times": {"this_property": ["Our DFT code, r²SCAN single point (6 atoms, 147 k-points): 3 s on 4 vCPUs (AMD EPYC).", "Our DFT code, HSE06 single point with band energies (6 atoms, 147 k-points, bands at 5 k-points): 23 s on 16 vCPUs (AMD EPYC).", "Our DFT code, r²SCAN single point with band energies (6 atoms, 243 k-points, bands at 4 k-points): 7 s on 4 vCPUs (AMD EPYC).", "Our DFT code, r²SCAN DFPT Γ-point phonons, permittivity and Born charges with their ground state (6 atoms, 200 k-points, further k-points of its own for the field's response): 23 s on 4 vCPUs (Intel Xeon).", "pydefect, finite-size charge corrections, 53 runs: 2 to 8 s each on 4 vCPUs, summing to 2.3 min.", "Its runs, timed or not, include those on the perfect crystal, and the semilocal search for the defect's structures."]}}